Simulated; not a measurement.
{"formula": "SnNS", "space_group": "P2_1/c", "property": "dielectric response", "method": {"name": "r²SCAN perturbation theory for the field, and r²SCAN+rVV10 finite displacements for the vibrations, at 0 K", "program": "dft", "known_error": "In our tests against measurements, in r²SCAN, electronic permittivities of main-group and closed-shell compounds were typically 4% too high (65 crystals)."}, "notes": ["The indices and the reflectance, at normal incidence, hold well below the gap and above the vibrations, and the polarisability is by Clausius and Mossotti's relation. A single permittivity is a mean over directions, and the single index and the reflectance follow from the mean electronic permittivity. The principal indices are listed lowest first, and the birefringence is their spread.", "Tensors have x along a and y in the plane of a and b, and a Born tensor is that of the atom at its site's listed position, with a row for each direction of the field.", "The listed frequencies are harmonic, at Γ and transverse, with each degenerate set given once, and a negative one is imaginary. Stability away from Γ wasn't calculated.", "The values leave out spin–orbit coupling.", "The remaining notes are on the crystal's structure and ground state.", "The gap in r²SCAN+rVV10 is typically 20 to 30% too narrow, by our tests."], "structure": {"cell": {"a": 9.331, "b": 4.037, "c": 8.149, "beta": 102.59}, "sites": [["Sn", "4e", 0.1607, 0.2479, 0.1648], ["N", "4e", 0.514, 0.0841, 0.0539], ["S", "4e", 0.1194, 0.7498, 0.4046]], "relaxed_in": "r²SCAN+rVV10", "starting_structure": "a calculated one from the Alexandria database"}, "values": {"static_permittivity": null, "electronic_permittivity": 8.13, "ionic_permittivity": null, "refractive_index": 2.85, "principal_refractive_indices": [1.856, 3.213, 3.259], "birefringence": 1.403, "reflectance_below_the_gap": 0.231, "electronic_polarisability_Å3_per_formula_unit": 12.6, "static_permittivity_tensor": null, "electronic_permittivity_tensor": [[3.81, 0, -1.57], [0, 10.3, 0], [-1.57, 0, 10.3]], "born_charges_e": [{"site": "Sn", "mean": 3.6, "tensor": [[1.19, 0, -0.83], [-0.02, 4.82, -0.01], [-0.84, 0.01, 4.77]]}, {"site": "N", "mean": -0.02, "tensor": [[0, 0.01, -0.02], [-0.01, -0.02, -0.01], [-0.01, -0.02, -0.04]]}, {"site": "S", "mean": -3.58, "tensor": [[-1.19, -0.01, 0.85], [-0.04, -4.8, 0], [0.85, 0.01, -4.74]]}], "infrared_active_frequencies_cm-1": [-78, -70, 13, 27, 40, 48, 57, 73, 89, 91, 135, 200, 212, 278, 301], "permittivity_that_each_adds": null, "other_optical_frequencies_cm-1": [15, 15, 55, 68, 86, 92, 97, 127, 130, 135, 178, 178, 200, 211, 266, 278, 2375, 2375], "highest_polar_longitudinal_frequency_cm-1": 313}, "ground_state": {"method": "r²SCAN+rVV10", "program": "dft", "energy_above_hull_meV_per_atom": 65, "magnetic_order": "none"}, "notes_on_the_results": {"notes": ["Light that passes straight through the layers has indices of 3.213 and 3.259, which differ by 0.046.", "The static permittivity is too unsure to count as a result. A vibration at Γ is imaginary, at 78i cm⁻¹, so in r²SCAN+rVV10 the crystal would distort, unless zero-point motion or heat holds it. The ions' response holds only at a minimum. Moving the atoms along the vibration at 78i cm⁻¹ would lower the space group to Pc. From the electrons and the real vibrations alone, the static permittivity would be 15.7 along b, and from 3.76 to 10.7 in the plane of a and c, with a mean of 10.1. That leaves out a polar vibration that came out imaginary or at zero, so a real crystal's value may be far higher for a field along that vibration's dipole.", "The lowest optical vibration's kinetic energy is 79% S and 21% Sn, and the highest one's 100% N.", "The structure's symmetry forbids piezoelectricity."]}, "run_times": {"this_property": ["r²SCAN+rVV10 finite-difference Γ-point phonons with their ground state (12 atoms, 48 k-points): 73 s on 16 vCPUs (Intel Xeon).", "r²SCAN DFPT permittivity and Born charges with their ground state (12 atoms, 48 k-points, 144-point k-mesh for the density and further k-points of its own for the field's response): 71 s on 16 vCPUs (Intel Xeon).", "Together these used 38 vCPU-minutes."]}}